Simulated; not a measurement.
{"formula": "Cr3SeBr7", "space_group": "P3m1", "property": "effective masses", "method": {"name": "r²SCAN+U+rVV10 without spin–orbit coupling or phonons, as the bare bands' conductivity masses, averaged over each edge's carriers at 300 K", "program": "The DFT code and BoltzTraP2 26.3.1"}, "notes": ["A carrier's mass is the harmonic mean over directions.", "The distance to the next band is the least at one k-point, among the states within 0.1 eV of the edge.", "A density-of-states mass is that of one band with both spins which would hold as many carriers.", "The moments are held in their order, which a real crystal may have lost at 300 K. Another order, even of nearly the same energy, can halve or double a heavy mass.", "These masses can depend strongly on the U, and with the same U two codes differed by a quarter in one of our tests. Real carriers in such a crystal may hop as small polarons, which are left out.", "The remaining notes are on the crystal's structure and ground state.", "In our tests on five chlorides and bromides, the gap in r²SCAN with a U was up to 1.5 eV too narrow.", "r²SCAN+U+rVV10 can choose the wrong magnetic order, or give one to a crystal that really has none."], "caution": "Some of these results are doubtful; see the notes after them.", "structure": {"cell": {"a": 7.299, "c": 6.068}, "sites": [["Cr", "3d", 0.1636, 0.8364, 0], ["Se", "1a", 0, 0, 0.2269], ["Br", "1b", "1/3", "2/3", 0.7516], ["Br", "3d", 0.4959, 0.5041, 0.2305], ["Br", "3d", 0.8378, 0.1622, 0.7618]], "relaxed_in": "r²SCAN+U+rVV10 (U = 1 eV on Cr)", "starting_structure": "a calculated one, made by putting other elements into a structure from the Materials Project or the Crystallography Open Database and relaxing it with the learned potential PET-OMat"}, "values": {"electron_mass_mₑ": 1.3, "electron_masses_by_direction_mₑ": {"in the ab plane": 0.94, "along c": 4.9}, "electron_density_of_states_mass_mₑ": 3.2, "effective_density_of_conduction_states_at_300_K_per_cm3": 1.4e+20, "conduction_bottom_at": "L", "distance_to_the_next_conduction_band_of_its_spin_eV": 0.0, "distance_to_the_conduction_bottom_of_the_other_spin_eV": 1.27, "hole_mass_mₑ": 4.1, "hole_masses_by_direction_mₑ": {"in the ab plane": 4.9, "along c": 3.1}, "hole_density_of_states_mass_mₑ": 5.5, "effective_density_of_valence_states_at_300_K_per_cm3": 3.2e+20, "valence_top_at": "K", "distance_to_the_next_valence_band_of_its_spin_eV": 0.0, "distance_to_the_valence_top_of_the_other_spin_eV": 0.15}, "ground_state": {"method": "r²SCAN+U+rVV10", "program": "dft", "energy_above_hull_meV_per_atom": 12, "magnetic_order": "ferromagnetic"}, "notes_on_the_results": {"notes": ["HSE06 puts the valence top at Γ, so the holes' masses may differ from these."], "on_the_method": {"known_error": "We have no test on magnets or on bands as narrow as its holes', whose masses depend strongly on the functional and the U, and whose real carriers often hop as small polarons."}}, "run_times": {"this_property": ["r²SCAN+U+rVV10 single point with band energies, 7 runs (11 atoms, 150 k-points, spin-polarised): from 6 s (bands at 1 k-point) to 85 s (bands at 320 k-points) on 16 vCPUs, summing to 3.8 min.", "BoltzTraP2, band interpolation and Boltzmann transport (11 atoms, 12 bands, 480 irreducible k-points): 24 s on 4 vCPUs (AMD EPYC).", "Together these used 62 vCPU-minutes."]}}